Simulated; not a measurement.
{"formula": "ZnGa2SiAs4", "space_group": "I-42m", "property": "point defect", "of": {"defect": "Al on Si's site"}, "method": {"name": "HSE06 supercell at one k-point, with the atoms held where r²SCAN left them after a search in PBEsol, and corrected for its size", "program": "VASP 6.6.1, with our DFT code for the band gap and the permittivities, and pydefect 0.10.1 for the correction", "known_error": "Only two deep acceptors' levels were checked, which were 0.06 and 0.13 eV deeper than measured."}, "notes": ["Charges from +1 to −1 were calculated, in a supercell of 48 atoms whose images lie 10.5 Å apart. There, at one mean-value k-point, away from Γ, VASP relaxed six defect structures with PBEsol, and then, with r²SCAN, the best at each charge that the defect held. A relaxation stops, often at its first step in the second functional, once it is predicted to gain under 4 meV more in the first or 8 meV in the second, and that gain is counted. One that runs out of steps may have up to 50 meV left. The size correction (after Kumagai and Oba) uses a static permittivity of 13.1.", "Only the nearest neighbours are listed, so longer bonds may be left out.", "A shallow level's depth isn't the hybrid's own, since the model takes its mass and permittivity from the study in r²SCAN.", "The remaining notes are on the crystal's structure and ground state.", "The gap in r²SCAN is typically 20 to 30% too narrow, by our tests."], "caution": "Some of these results are doubtful; see the notes after them.", "values": {"host_band_gap_eV": 1.68, "stable_charges": [0, -1], "transition_levels": [{"charges": "0/-1", "above_valence_band_eV": 0.02, "below_conduction_band_eV": 1.66, "kind": "shallow acceptor"}]}, "structure": {"cell": {"a": 5.637, "c": 11.126}, "sites": [["Zn", "2a", 0, 0, 0], ["Ga", "4d", 0, 0.5, 0.25], ["Si", "2b", 0, 0, 0.5], ["As", "8i", 0.2435, 0.2435, 0.3781]], "relaxed_in": "r²SCAN", "starting_structure": "a calculated one from the Alexandria database"}, "ground_state": {"method": "r²SCAN", "program": "our DFT code", "energy_above_hull_meV_per_atom": 1, "magnetic_order": "none"}, "notes_on_the_results": {"notes": ["VASP then ran HSE06 on two of the defect's structures and on the perfect cell, with the atoms held. Those are the states that were stable in r²SCAN or might become so, and the hybrid hasn't tested any other charge. The valence-band top is the perfect cell's highest level, moved by r²SCAN's step from its k-point to the true top, and the gap of 1.7 eV is HSE06's by our DFT code.", "As the Fermi level rises through the gap, the defect's charge goes from 0 to −1. (0/−1) is shallow: no deeper state of its hole was found, and a hydrogen-like model with a calculated band mass of 0.29 free-electron masses binds it by roughly 0.023 eV. No positive state was found to be stable in the gap.", "Counting from the valence-band top, the study from r²SCAN's energies, in the same gap, has (0/−1) shallow, about 0.023 eV from the valence-band top by a hydrogen-like model.", "At a charge of −1, it has 4 As at 2.42 Å, where Si had 4 As at 2.37 Å.", "In HSE06 some of the charge is in a band at a charge of 0, so that state is left out.", "These further numbers aren't settled. A state at a charge of 0 isn't counted, since some of the charge is in a band. If it is counted, then by HSE06's own states, at 0 and −1, (0/−1) lies 0.13 eV above the valence-band top. The energy of so spread a hole depends on the cell. At its one k-point, the perfect crystal's highest filled level lies 0.23 eV below the valence-band top, and the hole gains up to 0.12 eV by exchange with itself."]}, "run_times": {"this_property": ["Our DFT code, r²SCAN single point (8 atoms, 75 k-points): 11 s on 4 vCPUs (AMD EPYC).", "Our DFT code, HSE06 single point with band energies (8 atoms, 5×5×5 k-mesh, bands at 3 k-points): 82 s on 16 vCPUs (AMD EPYC).", "Our DFT code, r²SCAN single point with band energies (8 atoms, 5×5×5 k-mesh, bands at 4 k-points): 11 s on 4 vCPUs (AMD EPYC).", "Our DFT code, r²SCAN DFPT Γ-point phonons, permittivity and Born charges with their ground state (8 atoms, 147 k-points, 8×8×8 k-mesh for the density and further k-points of its own for the field's response): 42 s on 16 vCPUs (AMD EPYC).", "pydefect, finite-size charge corrections, 6 runs: 2 to 11 s each on 4 vCPUs, summing to 24 s.", "Its runs, timed or not, include those on the perfect crystal, and the semilocal search for the defect's structures."]}}